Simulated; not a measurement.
{"title": "A matched pair for the selective deposition of HfO₂: Hf(NMe₂)₄, with Si(nBu)(OH)₃ as the inhibitor, on Ru(0001) and on HfO₂", "precursor": "Hf(NMe₂)₄ [tetrakis(dimethylamido)hafnium]", "inhibitor": "Si(nBu)(OH)₃ [butyltrihydroxysilane]", "co-reactant": "H₂O [water]", "series": ["Selective deposition: Hf(NMe₂)₄ [tetrakis(dimethylamido)hafnium], after each inhibitor, on two surfaces. The first is bare Ru(0001), and the second is amorphous HfO₂ with 6.7 OH per nm²"], "method": "Plane-wave PAW DFT, on periodic slabs. Learned potentials quenched any glass and proposed the poses and paths, and r²SCAN+rVV10 refined the lowest, so it gives the structures, bond lengths and charges. The other functionals' energies are single points on those structures, with hybrids only where the slab has a gap. A lower pose or path may exist, and only a few sorts of first reaction were searched. On a layer those were up to three sorts at what is left of the surface, and one attack on the inhibitor.", "known_errors": "Such calculations failed our test of whether they predict a measured selectivity. A kinetic rule, which we fixed beforehand, turned their energies into a call of growth on one surface, on the other, or with no selectivity. It was right for 22 of 50 published cases (44%), where always saying “no selectivity” is right for 25. Of the 25 selective cases it got 6 and had 3 backwards, and it called 9 of the other 25 selective. Where all the functionals agreed it was right for 19 of 38. On 24 further cases it got 11, as does that same guess. This tests the slabs, the energies and that rule together, and says nothing of any one energy's accuracy. The simpler comparisons of rates that are given here weren't tested themselves, and neither they nor the methods' agreement should be read as a forecast of whether or where a film grows. Each surface is one small, ideal patch, which is taken to stay as it is. A rate is that of the most reactive site that was found, however scarce, so a face with few such sites can seem as reactive as one with many. Steps, grain boundaries, dirt, later reactions, the precursor's decomposition in the gas and the growth of nuclei are left out, so a ratio of first steps' rates isn't a film's selectivity. This method's transition states missed our check against measurements: r²SCAN+rVV10 put 18 of 19, mostly of small molecules on silicon and metals, lower against the gas than experiments do, and was off by 0.38 eV on average (76% of their mean size, or 3.7 decades in a rate at 250 °C), and rev-vdW-DF2 by 0.30 eV (59%). A second check judged r²SCAN+rVV10's mean errors by pass marks that we fixed beforehand. Its measurements are mostly of small molecules, and its desorptions mostly of weakly bound ones, near 200 K. The 55 free-energy barriers to desorption from metals were 22% off, mostly too high, which passes, but is no better than guessing one value for all (rev-vdW-DF2 was 30% off, mostly too low, and misses). Without Au and Ag r²SCAN+rVV10's error is 32%, which would miss. The 31 on bare oxides and graphite were 18% off, which passes (rev-vdW-DF2 was 29% off, and misses). The 20 prefactors of desorption were 1.5 decades off, mostly too high, which only just passes, but is no better than guessing one value for all. The 16 free-energy barriers to a first reaction on metals were 26% off, mostly too low, which misses (rev-vdW-DF2 was 26% off, mostly too low, and misses). The 14 free-energy barriers to a layer's decomposition on metals were 51% off, mostly too high, which misses, and is no better than guessing one value for all (rev-vdW-DF2 was 50% off, and misses). The worst was four times too high, in a perfect layer that left its fragments no free site, and 3 more layers gave no value. The 10 chances that a precursor reacts at a collision were 4.2 decades off, too high in 8, which misses, and is no better than guessing one value for all (rev-vdW-DF2 was 4.0 decades off, too high in 8, and misses). About half of those references are our estimates from the dose that saturates a face, whereas the calculation is for its best site. The 12 chances that H₂ or CH₄ reacts at a collision with a metal were 1.6 decades off, too high in 12, which passes (rev-vdW-DF2 was 1.0 decades off, too high in 10, and passes). The 43 full layers' densities were 27% off, which misses. On metals the outcome was right for 42 of 43 molecules that react on heating, and 18 of 27 that leave whole, which misses. Another 5 of its slowest cases hadn't ended. No rate was checked for a precursor of Mo, Ru or Hf, on a native oxide, or for any precursor on a layer.", "definitions": "Energies are electronic ones, in eV, with no zero-point term. A binding energy, a top and a reaction energy count from the surface and the molecule apart, and are negative where they lie lower. A reaction's top is its highest saddle, or what stands in for one, and its products may lie higher still. Its barrier is that top above the whole molecule's bound state, as it's given. No barrier was searched between that state and the gas or a path's start, so the desorption barrier is taken as the binding's size. A reaction's values are those of the site where its path was followed, and its product may lie lower at another. A table of the fastest reaction's rates takes each method's own fastest at each temperature. But on a layer each reaction's way in from the gas was followed too, and gives the top where it's the harder step. A layer's loss counts from the intact layer, with any co-reactant apart. It's that of one of the better-held molecules, so a weaker one may go sooner, and the last ones later. A method that has no value for it is given r²SCAN+rVV10's in the fates. Those and the uptakes are a freshly dosed layer's, before any co-reactant. A star marks what is bound to the surface, and ·H a molecule or ligand that has taken up a hydrogen.", "rates": {"about": "Rates are by transition-state theory, from each named method's energies on r²SCAN+rVV10's structures, with a value for each temperature. The spread is the range of the methods' logarithms. rev-vdW-DF2 and optB88-vdW are close kin, so their agreement shows little. Gases are ideal, with their translation, rigid rotation, symmetry number and spin. Calculated vibrations are r²SCAN+rVV10's harmonic ones, of the whole molecule and of the surface's light atoms that it engages. A small imaginary one counts as real, and any under 50 cm⁻¹ is raised to that. Estimated vibrations come from a rule of ours, which turns a gas's rigid motions into soft vibrations and is fitted to calculated ones, so their prefactors are only typical ones. On 919 calculated states, most of them outside that fit, it misses the free energy's thermal part by 12% on average (about 13-fold in a rate at 280 °C), and by far more with bulky ligands, so it's shifted to match a like calculated state where there is one. For a bulky precursor that is bonded or reacting on an insulator's layer, that shift instead comes from fits of ours to how tightly its structure is held, made on about 4,000 calculated states. With each face left out in turn, they miss those states' thermal part by 5% on average (about threefold in a rate at 250 °C). They're less sure in the most crowded states, and at a top that is no saddle. On a conductor's layer the same fits are used, and are less sure, since they were made on insulators. They're corrected there by half of their mean miss on the clean face, for that precursor or else for others. Every site is taken to cover 0.2 nm², to match the calculated one, to ignore its neighbours and to trap each molecule that strikes it while it's empty. Desorption follows from that by detailed balance. “At once” marks a constant over kT/h, about 10¹³ s⁻¹, where this theory fails and no spread is given. A reaction's rate is how fast an unreacted site is converted for good, if that were its only reaction. A product can fall back until its by-product leaves, or until a further step uses it up, which is assumed to take a second. Only the time that a site spends unreacted is counted, so a rate can exceed that step's. A layer's group that leaves as a molecule counts as lost only once it's in the gas. An H atom that splits off an arriving molecule on a metal is assumed not to return. The rate includes the wait for a molecule, so it can't exceed the collisions, and methods that all reach that limit may still differ on the barrier. Tunnelling, other conformers and a weakly bound molecule's free gliding are left out, so the spread isn't the whole error. These are single steps on an ideal face, and not rates of growth.", "celsius": [150, 250, 350], "pressures_Pa": {"precursor": 10, "inhibitor": 100, "co-reactant": 100}}, "surfaces": {"Ru(0001)": {"is": "bare Ru(0001)", "work_function_eV": {"r²SCAN+rVV10": 5.15}}, "HfO₂": {"is": "amorphous HfO₂ with 6.7 OH per nm²", "note": "This is one patch of 1.2 nm² of one glass, whose sites differ from each other and from other patches'.", "slab's_band_edges_from_the_vacuum_eV": {"r²SCAN+rVV10": {"highest_filled": -5.69, "lowest_empty": -1.4}, "HSE06-D3(BJ)": {"highest_filled": -6.39, "lowest_empty": -1.07}}}}, "precursor_on_the_clean_surfaces": {"Ru(0001)": {"cell": "1.01 nm², 64 atoms before the gas, 3×3 k-points and 510 eV", "doubts": ["Some of these results are doubtful; see the notes after them."], "whole_molecule": {"held_by": "3 bonds between its Hf and the face's Ru and 3 bonds between its N and the face's Ru", "shortest_distances_Å": {"its Hf to the face's Ru": 2.85, "its N to the face's Ru": 2.22}, "its_most_stretched_bond": "Hf–N, by 5%", "bader_charge_of_the_bound_molecule_e": 0.01, "binding_energy_eV": {"r²SCAN+rVV10": -4.0, "rev-vdW-DF2": -3.24, "optB88-vdW": -3.21, "spread": "0.79 eV (20%)"}, "vibrations": "calculated", "desorption": {"log10_rate_constant_per_second": {"r²SCAN+rVV10": [-23.9, -14.8, -8.6], "rev-vdW-DF2": [-14.8, -7.4, -2.5], "optB88-vdW": [-14.5, -7.2, -2.3], "spread": [9.4, 7.6, 6.3]}}}, "fastest_reaction_by_r²SCAN+rVV10_at_250_C": {"equation": "Hf(NMe₂)₄ → C₈H₂₃HfN₄* + H*, by C–H scission", "doubts": ["Some of these results are doubtful; see the notes after them."], "sort": "scission of one of its C–H bonds", "lengths_at_its_top_Å": {"C–H, parting": 1.52}, "bader_charge_of_the_gas's_atoms_at_its_end_e": -0.48, "barrier_eV": {"r²SCAN+rVV10": 0.43, "rev-vdW-DF2": 0.4, "optB88-vdW": 0.49, "spread": "0.09 eV (21%)"}, "reaction_energy_eV": {"r²SCAN+rVV10": -4.51, "rev-vdW-DF2": -3.7, "optB88-vdW": -3.55, "spread": "0.96 eV (21%)"}, "vibrations": "calculated", "notes_on_the_results": {"doubts": ["On its path the molecule comes near its periodic image, so the values include that contact."]}}, "log10_rate_of_the_fastest_reaction_per_site_per_second": {"r²SCAN+rVV10": [4.1, 4.1, 4.0], "rev-vdW-DF2": [4.1, 4.1, 4.0], "optB88-vdW": [4.1, 4.1, 4.0], "spread": [0.0, 0.0, 0.0]}, "other_reactions": [{"equation": "Hf(NMe₂)₄ → Hf(NMe₂)₃* + NMe₂*", "doubts": ["Some of these results are doubtful; see the notes after them."], "r²SCAN+rVV10": {"reaction_energy_eV": -3.94}, "notes_on_the_results": {"doubts": ["At 250 °C its product mostly falls back.", "On its path the molecule comes near its periodic image, so the values include that contact."]}}], "notes_on_the_results": {"doubts": ["The bound molecule comes within 2.8 Å of its periodic image, so its energy includes that contact."]}}, "HfO₂": {"cell": "1.19 nm², 105 atoms before the gas, 1×1 k-points and 540 eV", "doubts": ["Some of these results are doubtful; see the notes after them."], "whole_molecule": {"held_by": "1 bond between its Hf and the face's O, 1 bond between its N and the face's Hf and 1 hydrogen bond between its N and the face's H", "shortest_distances_Å": {"its Hf to the face's O": 2.13, "its N to the face's Hf": 2.33, "its N to the face's H": 1.88}, "its_most_stretched_bond": "Hf–N, by 11%", "bader_charge_of_the_bound_molecule_e": 0.07, "binding_energy_eV": {"r²SCAN+rVV10": -2.19, "rev-vdW-DF2": -1.83, "optB88-vdW": -2.14, "HSE06-D3(BJ)": -2.18, "ωB97M-V": -2.24, "spread": "0.41 eV (19%)"}, "vibrations": "calculated", "desorption": {"log10_rate_constant_per_second": {"r²SCAN+rVV10": [-2.5, 2.2, 5.5], "rev-vdW-DF2": [1.7, 5.7, 8.3], "optB88-vdW": [-1.9, 2.7, 5.9], "HSE06-D3(BJ)": [-2.4, 2.3, 5.5], "ωB97M-V": [-3.2, 1.7, 5.0], "spread": [4.9, 4.0, 3.3]}}}, "fastest_reaction_by_r²SCAN+rVV10_at_250_C": {"equation": "O–H* + Hf(NMe₂)₄ → O–Hf(NMe₂)₃* + HNMe₂", "doubts": ["Some of these results are doubtful; see the notes after them."], "sort": "exchange of its NMe₂ with the face's O–H", "lengths_at_its_top_Å": {"O–H, parting": 1.1, "H–N, forming": 1.5, "Hf–O, forming": 2.56}, "barrier_eV": {"r²SCAN+rVV10": 0.13, "rev-vdW-DF2": 0.16, "optB88-vdW": 0.12, "HSE06-D3(BJ)": 0.13, "ωB97M-V": 0.11, "spread": "0.05 eV (38%)"}, "desorption_barrier_of_the_by_product_eV": {"r²SCAN+rVV10": 1.08, "rev-vdW-DF2": 0.94, "optB88-vdW": 1.08, "HSE06-D3(BJ)": 0.92, "ωB97M-V": 1.17, "spread": "0.25 eV (23%)"}, "vibrations": "calculated and estimated", "notes_on_the_results": {"doubts": ["Another proposed path, which might be lower, came to nothing in DFT."]}}, "log10_rate_of_the_fastest_reaction_per_site_per_second": {"r²SCAN+rVV10": [4.1, 4.1, 4.0], "rev-vdW-DF2": [4.1, 4.1, 3.9], "optB88-vdW": [4.1, 4.1, 4.0], "HSE06-D3(BJ)": [4.1, 4.1, 4.0], "ωB97M-V": [4.1, 4.1, 4.0], "spread": [0.0, 0.0, 0.1]}, "other_reactions": [{"equation": "Hf(NMe₂)₄ → HfC₈H₂₄N₄(H)*, with what it took from the face in brackets", "no_result": "DFT followed it, but its top, its product or its rate was unsound, so its values are left out. As calculated it wasn't clearly faster than those that are given, though it might be."}, {"equation": "Hf(NMe₂)₄ → Hf(NMe₂)₃* + NMe₂*", "no_result": "DFT followed it, but its top, its product or its rate was unsound, so its values are left out. As calculated it wasn't clearly faster than those that are given, though it might be."}], "notes_on_the_results": {"doubts": ["The face has rearranged under the bound molecule, in that 1 of its Hf–O bonds parted. The binding includes that, and no barrier to it was searched for."]}}}, "inhibitor_on_the_clean_surfaces": {"Ru(0001)": {"cell": "1.01 nm², 64 atoms before the gas, 3×3 k-points and 540 eV", "whole_molecule": {"held_by": "2 bonds between its O and the face's Ru", "shortest_distances_Å": {"its O to the face's Ru": 2.26}, "bader_charge_of_the_bound_molecule_e": -0.01, "binding_energy_eV": {"r²SCAN+rVV10": -1.7, "rev-vdW-DF2": -1.33, "optB88-vdW": -1.43, "spread": "0.37 eV (22%)"}, "vibrations": "calculated", "desorption": {"log10_prefactor_per_second_at_250_C": 19.1, "log10_rate_constant_per_second": {"r²SCAN+rVV10": [-0.4, 3.4, 5.9], "rev-vdW-DF2": [4.0, 6.9, 8.8], "optB88-vdW": [2.8, 5.9, 8.0], "spread": [4.4, 3.5, 2.9]}}}, "fastest_reaction_by_r²SCAN+rVV10_at_250_C": {"equation": "Si(nBu)(OH)₃ → C₄H₁₁O₃Si* + H*, by O–H scission", "doubts": ["Some of these results are doubtful; see the notes after them."], "sort": "scission of its O–H bond", "lengths_at_its_top_Å": {"O–H, parting": 1.32}, "bader_charge_of_the_gas's_atoms_at_its_end_e": -0.88, "vibrations": "calculated and estimated", "log10_prefactor_per_second_at_250_C": 12.8, "notes_on_the_results": {"doubts": ["Its reaction energy is that of a lower form of the product, to which no way was calculated."]}}, "other_reactions": [{"equation": "Si(nBu)(OH)₃ → Si(nBu)(OH)₂* + OH*", "notes_on_the_results": {"doubts": ["At 250 °C its product mostly falls back."]}}, {"equation": "Si(nBu)(OH)₃ → C₄H₁₁O₃Si* + H*, by C–H scission", "doubts": ["Some of these results are doubtful; see the notes after them."], "notes_on_the_results": {"doubts": ["On its path the molecule comes near its periodic image, so the values include that contact.", "Its reaction energy is that of a lower form of the product, to which no way was calculated."]}}]}, "HfO₂": {"cell": "1.19 nm², 105 atoms before the gas, 1×1 k-points and 540 eV", "whole_molecule": {"held_by": "1 bond between its O and the face's Hf, 3 hydrogen bonds between its H and the face's O and 1 hydrogen bond between its O and the face's H", "shortest_distances_Å": {"its O to the face's Hf": 2.37, "its H to the face's O": 1.63, "its O to the face's H": 2.23}, "its_most_stretched_bond": "O–H, by 4%", "bader_charge_of_the_bound_molecule_e": -0.03, "binding_energy_eV": {"r²SCAN+rVV10": -1.96, "rev-vdW-DF2": -1.64, "optB88-vdW": -1.92, "HSE06-D3(BJ)": -2.01, "ωB97M-V": -1.97, "spread": "0.37 eV (19%)"}, "vibrations": "calculated", "desorption": {"log10_prefactor_per_second_at_250_C": 20.5, "log10_rate_constant_per_second": {"r²SCAN+rVV10": [-1.9, 2.4], "rev-vdW-DF2": [1.9, 5.5, 7.9], "optB88-vdW": [-1.4, 2.8, 5.7], "HSE06-D3(BJ)": [-2.4, 2.0, 4.9], "ωB97M-V": [-1.9, 2.4]}}}, "fastest_reaction_by_r²SCAN+rVV10_at_250_C": {"equation": "OH* + Si(nBu)(OH)₃ → C₄H₁₁O₃Si* + H₂O", "sort": "condensation of its O–H with the face's O–H group", "lengths_at_its_top_Å": {"O–H, parting": 1.09, "H–O, forming": 1.37, "Hf–O, forming": 2.26}, "reaction_energy_with_the_by_product_in_the_gas_eV": {"r²SCAN+rVV10": -1.0, "rev-vdW-DF2": -0.78, "optB88-vdW": -1.02, "HSE06-D3(BJ)": -1.18, "ωB97M-V": -1.1, "spread": "0.40 eV (40%)"}, "desorption_barrier_of_the_by_product_eV": {"r²SCAN+rVV10": 1.08, "rev-vdW-DF2": 0.91, "optB88-vdW": 1.0, "HSE06-D3(BJ)": 0.95, "ωB97M-V": 1.1, "spread": "0.19 eV (18%)"}, "vibrations": "calculated and estimated", "log10_prefactor_per_second_at_250_C": 12.8, "notes_on_the_results": {"doubts": ["A path with a saddle 0.31 eV lower was passed over, for its poorer product or its other stages."]}}, "other_reactions": [{"equation": "Si(nBu)(OH)₃ → C₄H₁₁O₃Si* + H*, by O–H scission", "doubts": ["Some of these results are doubtful; see the notes after them."], "notes_on_the_results": {"doubts": ["At 250 °C its product mostly falls back.", "Its product is only a shoulder just past the saddle, and no settled form of it was found."]}}, {"equation": "Si(nBu)(OH)₃ → Si(nBu)(OH)₂* + OH*", "notes_on_the_results": {"doubts": ["At 250 °C its product mostly falls back."]}}]}}, "inhibitor_layers": {"Ru(0001)": {"form": "a layer of SiC₄H₁₁O₃ from Si(nBu)(OH)₃, held by O–Ru bonds (Si(nBu)(OH)₃ → SiC₄H₁₁O₃* + ½ H₂)", "molecules_in_the_cell": 8, "molecules_per_nm2": 5.1, "height_Å": 8.7, "bonds_to_the_face": {"O–Ru": {"for_each_molecule": 2.6, "mean_Å": 2.19}}, "share_of_the_face_hidden_from_above": 1.0, "widest_opening_from_above_Å": 0.2, "widest_opening_with_one_missing_Å": 1.7, "energy_of_adding_the_first_eV": {"r²SCAN+rVV10": -1.85, "rev-vdW-DF2": -1.52, "optB88-vdW": -1.66, "spread": "0.33 eV (18%)"}, "loss_by_heat": {"equation": "2 SiC₄H₁₁O₃* → SiC₄H₁₂O₃* + C₄H₉ + SiHO₃*", "doubts": ["Some of these results are doubtful; see the notes after them."], "top_eV": {"r²SCAN+rVV10": 2.64, "rev-vdW-DF2": 2.56, "optB88-vdW": 2.63, "spread": "0.08 eV (3%)"}, "vibrations": "calculated and estimated", "log10_rate_of_crossing_its_top_per_molecule_per_second": {"r²SCAN+rVV10": [-17.4, -11.4, -7.4], "rev-vdW-DF2": [-16.5, -10.7, -6.8], "optB88-vdW": [-17.3, -11.3, -7.3], "spread": [0.9, 0.7, 0.6]}, "notes_on_the_results": {"doubts": ["By r²SCAN+rVV10 at 250 °C its product mostly falls back, so its rate of crossing is an upper limit on its decomposing by this path.", "In 2 SiC₄H₁₁O₃* → SiC₄H₁₂O₃* + C₄H₉ + SiHO₃* nothing was followed to the gas. Its products lie where the path ended, which may be far above their lowest places. So the molecule may decompose nearly as fast as it crosses that top."]}}}, "HfO₂": {"form": "a layer of SiC₄H₁₁O₃ from Si(nBu)(OH)₃, held by O–Hf bonds, in place of some of the face's OH (Si(nBu)(OH)₃ + OH* → SiC₄H₁₁O₃* + H₂O)", "doubts": ["Some of these results are doubtful; see the notes after them."], "molecules_in_the_cell": 5, "molecules_per_nm2": 4.2, "height_Å": 6.1, "bonds_to_the_face": {"O–Hf": {"for_each_molecule": 2.0, "mean_Å": 2.17}, "Si–Hf": {"for_each_molecule": 0.2, "mean_Å": 2.92}}, "hydrogen_bonds": {"the face's O–H to its O": {"for_each_molecule": 0.4, "mean_Å": 1.78}, "its O–H to the face's O": {"for_each_molecule": 0.4, "mean_Å": 1.8}}, "share_of_the_face_hidden_from_above": 0.99, "widest_opening_from_above_Å": 0.8, "widest_opening_with_one_missing_Å": 1.8, "face's_protons_left_in_the_cell": {"O–H": 4}, "energy_of_adding_the_first_eV": {"r²SCAN+rVV10": -1.54, "rev-vdW-DF2": -1.24, "optB88-vdW": -1.45, "HSE06-D3(BJ)": -1.78, "ωB97M-V": -1.5, "spread": "0.54 eV (35%)"}, "loss_by_heat": {"equation": "C₄H₁₁O₃Si* + H* → Si(nBu)(OH)₃", "doubts": ["Some of these results are doubtful; see the notes after them."], "top_eV": {"rev-vdW-DF2": 0.77, "optB88-vdW": 0.81, "HSE06-D3(BJ)": 0.87, "ωB97M-V": 0.96}, "note": "In r²SCAN+rVV10 its top is crossed far faster than this, and the rate is set by the escape of what leaves.", "reaction_energy_with_the_by_product_adsorbed_eV": {"rev-vdW-DF2": 0.21, "optB88-vdW": 0.22, "HSE06-D3(BJ)": 0.31, "ωB97M-V": 0.32}, "reaction_energy_with_the_by_product_in_the_gas_eV": {"r²SCAN+rVV10": 2.53, "rev-vdW-DF2": 2.13, "optB88-vdW": 2.51, "HSE06-D3(BJ)": 2.44, "ωB97M-V": 2.7, "spread": "0.57 eV (23%)"}, "vibrations": "calculated", "log10_rate_per_molecule_per_second": {"r²SCAN+rVV10": [-7.6, -2.0, 1.7], "rev-vdW-DF2": [-2.9, 1.8, 4.9], "optB88-vdW": [-7.3, -1.8, 1.9], "HSE06-D3(BJ)": [-6.5, -1.2, 2.4], "ωB97M-V": [-9.5, -3.6, 0.4], "spread": [6.6, 5.4, 4.5]}, "notes_on_the_results": {"doubts": ["The layer is crowded, in that its weakest molecule gains 1.0 eV less than a lone one in r²SCAN+rVV10. Any one molecule's loss can relieve that, so a fast loss may only thin the layer."]}}, "loss_by_H₂O": {"equation": "C₄H₁₁O₃Si* + H₂O → Si(nBu)(OH)₃ + OH*", "doubts": ["Some of these results are doubtful; see the notes after them."], "reaction_energy_with_the_by_product_in_the_gas_eV": {"rev-vdW-DF2": 1.1, "optB88-vdW": 1.34, "HSE06-D3(BJ)": 1.28, "ωB97M-V": 1.43}, "vibrations": "calculated", "notes_on_the_results": {"doubts": ["Another proposed path, which might be lower, came to nothing in DFT.", "A stretch of its way has no located saddle, and a higher one may lie there.", "The layer is crowded, in that its weakest molecule gains 1.0 eV less than a lone one in r²SCAN+rVV10. Any one molecule's loss can relieve that, so a fast loss may only thin the layer."]}}, "notes_on_the_results": {"doubts": ["A proton moved as the first molecule relaxed, so that its energy is that of SiC₄H₁₀O₃, and not quite its equation's.", "Its first molecule's energy is -1.54 eV in r²SCAN+rVV10, where the separate calculation of its reactions on the clean face gave -1.00, at another site or in another pose or cell."]}}}, "precursor_on_a_full_layer": {"Ru(0001)": {"cell": "1.57 nm², with 252 atoms in the slab and its layer, 2×2 k-points and a cutoff of 540 eV", "whole_molecule": {"held_by": "no bond or hydrogen bond, going by distances", "shortest_distances_Å": {"its Hf to an inhibitor's H": 3.2}, "height_of_its_Hf_above_the_undisturbed_layer's_highest_heavy_atom_Å": 2.8, "bader_charge_of_the_bound_molecule_e": 0.02, "binding_energy_eV": {"r²SCAN+rVV10": -0.67, "rev-vdW-DF2": -0.58, "optB88-vdW": -0.87, "spread": "0.29 eV (43%)"}, "vibrations": "estimated", "desorption": {"log10_rate_constant_per_second": {"r²SCAN+rVV10": [12.4, "at once", "at once"], "rev-vdW-DF2": ["at once", "at once", "at once"], "optB88-vdW": [10.0, 11.8, 13.0]}}}, "fastest_reaction_by_r²SCAN+rVV10_at_250_C": {"equation": "[C₄H₁₁O₃Si]H* + Hf(NMe₂)₄ → [C₄H₁₁O₃Si]Hf(NMe₂)₃* + HNMe₂, where the inhibitor's group is in square brackets", "doubts": ["Some of these results are doubtful; see the notes after them."], "sort": "an attack at the inhibitor's own O–H", "lengths_at_its_top_Å": {"O–H, parting": 1.37, "H–N, forming": 1.14, "Hf–O, forming": 2.92}, "barrier_eV": {"r²SCAN+rVV10": 1.62, "rev-vdW-DF2": 1.75, "optB88-vdW": 1.61, "spread": "0.14 eV (9%)"}, "reaction_energy_with_the_by_product_in_the_gas_eV": {"r²SCAN+rVV10": 0.12, "rev-vdW-DF2": 0.29, "optB88-vdW": -0.05, "spread": "0.34 eV (283%)"}, "desorption_barrier_of_the_by_product_eV": "The products lie under 0.1 eV higher apart than where the path ended, which may be a strained state.", "vibrations": "estimated", "log10_prefactor_per_second_at_250_C": 9.8, "notes_on_the_results": {"doubts": ["Its saddle wasn't followed down to the reactants and the products.", "Its product is a neutral HfSiC₁₀H₂₉N₃O₃ with no bond to the face or the layer, which could desorb. That wasn't calculated, so its rate isn't that of anything's staying, and leaves out any escape before that product falls back."]}}, "log10_rate_of_the_fastest_reaction_per_site_per_second": {"r²SCAN+rVV10": [-17.1, -14.9, -13.3], "rev-vdW-DF2": [-19.9, -17.1, -15.2], "optB88-vdW": [-14.6, -12.9, -11.7], "spread": [4.2, 3.5]}}, "HfO₂": {"note": "These take the layer as given, though r²SCAN+rVV10 doesn't show it to stay at 350 °C.", "cell": "1.19 nm², with 190 atoms in the slab and its layer, 1×1 k-points and a cutoff of 540 eV", "not_searched": ["The clean face's reaction Hf(NMe₂)₄ → Hf(NMe₂)₃* + NMe₂* wasn't searched here."], "whole_molecule": {"held_by": "no bond or hydrogen bond, going by distances", "shortest_distances_Å": {"its Hf to an inhibitor's H": 3.25}, "height_of_its_Hf_above_the_undisturbed_layer's_highest_heavy_atom_Å": 2.0, "bader_charge_of_the_bound_molecule_e": 0.03, "binding_energy_eV": {"r²SCAN+rVV10": -0.75, "rev-vdW-DF2": -0.67, "optB88-vdW": -1.0, "HSE06-D3(BJ)": -0.74, "ωB97M-V": -0.83, "spread": "0.33 eV (44%)"}, "vibrations": "estimated", "desorption": {"log10_prefactor_per_second_at_250_C": 19.1, "log10_rate_constant_per_second": {"r²SCAN+rVV10": [11.5, 13.0, "at once"], "rev-vdW-DF2": [12.5, "at once", "at once"], "optB88-vdW": [8.5, 10.5, 11.9], "HSE06-D3(BJ)": [11.6, "at once", "at once"], "ωB97M-V": [10.5, 12.2, "at once"], "spread": [4.0, null, null]}}}, "fastest_reaction_by_r²SCAN+rVV10_at_250_C": {"equation": "[C₄H₁₀O₃Si]H* + Hf(NMe₂)₄ → [C₄H₁₀O₃Si]Hf(NMe₂)₃* + HNMe₂, where the inhibitor's group is in square brackets", "sort": "an attack at the inhibitor's own O–H", "lengths_at_its_top_Å": {"O–H, parting": 1.64, "H–N, forming": 1.06, "Hf–O, forming": 3.29}, "barrier_eV": {"r²SCAN+rVV10": 0.22, "rev-vdW-DF2": 0.38, "optB88-vdW": 0.24, "HSE06-D3(BJ)": 0.3, "ωB97M-V": 0.21, "spread": "0.17 eV (77%)"}, "reaction_energy_with_the_by_product_in_the_gas_eV": {"r²SCAN+rVV10": -0.98, "rev-vdW-DF2": -0.68, "optB88-vdW": -1.08, "HSE06-D3(BJ)": -0.95, "ωB97M-V": -1.19, "spread": "0.51 eV (52%)"}, "desorption_barrier_of_the_by_product_eV": {"r²SCAN+rVV10": 0.35, "rev-vdW-DF2": 0.19, "optB88-vdW": 0.32, "HSE06-D3(BJ)": 0.15, "ωB97M-V": 0.43, "spread": "0.28 eV (80%)"}, "vibrations": "calculated and estimated", "log10_prefactor_per_second_at_250_C": 9.4, "notes_on_the_results": {"doubts": ["The search met a form of the layer that lies 0.22 eV below the one that it was given, and its energies count from that."]}}, "log10_rate_of_the_fastest_reaction_per_site_per_second": {"r²SCAN+rVV10": [-1.5, -2.3, -2.9], "rev-vdW-DF2": [-4.3, -4.6, -4.8], "optB88-vdW": [1.3, -0.1, -1.0], "HSE06-D3(BJ)": [-2.5, -3.2, -3.6], "ωB97M-V": [-0.4, -1.5, -2.2], "spread": [5.6, 4.5, 3.8]}, "notes_on_the_results": {"doubts": ["The search met a form of the layer that lies 0.26 eV below the one that it was given, and its energies count from that."]}}}, "precursor_on_a_layer_with_one_molecule_missing": {"Ru(0001)": {"cell": "1.57 nm², with 233 atoms in the slab and its layer, 2×2 k-points and a cutoff of 540 eV", "whole_molecule": {"held_by": "no bond or hydrogen bond, going by distances", "shortest_distances_Å": {"its H to an inhibitor's H": 2.27}, "height_of_its_Hf_above_the_undisturbed_layer's_highest_heavy_atom_Å": 2.7, "bader_charge_of_the_bound_molecule_e": 0.02, "binding_energy_eV": {"r²SCAN+rVV10": -0.63, "rev-vdW-DF2": -0.53, "optB88-vdW": -0.84, "spread": "0.31 eV (49%)"}, "vibrations": "estimated", "desorption": {"log10_rate_constant_per_second": {"r²SCAN+rVV10": [12.9, "at once", "at once"], "rev-vdW-DF2": ["at once", "at once", "at once"], "optB88-vdW": [10.5, 12.1, "at once"]}}}, "fastest_reaction_by_r²SCAN+rVV10_at_250_C": {"equation": "[C₄H₁₀O₃Si]H* + Hf(NMe₂)₄ → [C₄H₁₀O₃Si]Hf(NMe₂)₃* + HNMe₂, where the inhibitor's group is in square brackets", "doubts": ["Some of these results are doubtful; see the notes after them."], "sort": "an attack at the inhibitor's own O–H", "lengths_at_its_top_Å": {"O–H, parting": 1.37, "H–N, forming": 1.14, "Hf–O, forming": 3.16}, "barrier_eV": {"r²SCAN+rVV10": 1.04, "rev-vdW-DF2": 1.02, "optB88-vdW": 0.79, "spread": "0.25 eV (24%)"}, "reaction_energy_with_the_by_product_in_the_gas_eV": {"r²SCAN+rVV10": -0.18, "rev-vdW-DF2": -0.13, "optB88-vdW": -0.56, "spread": "0.43 eV (239%)"}, "desorption_barrier_of_the_by_product_eV": {"r²SCAN+rVV10": 0.39, "rev-vdW-DF2": 0.18, "optB88-vdW": 0.35, "spread": "0.21 eV (54%)"}, "vibrations": "estimated", "log10_prefactor_per_second_at_250_C": 10.2, "notes_on_the_results": {"doubts": ["Its product is a neutral HfSiC₁₀H₂₉N₃O₃ with no bond to the face or the layer, which could desorb. That wasn't calculated, so its rate isn't that of anything's staying, and leaves out any escape before that product falls back.", "The search met a form of the layer that lies 0.64 eV below the one that it was given, and its energies count from that.", "Other bonds changed too, or an inhibitor was pushed up, and the energies include that."]}}, "log10_rate_of_the_fastest_reaction_per_site_per_second": {"r²SCAN+rVV10": [-10.2, -9.3, -8.6], "rev-vdW-DF2": [-11.2, -10.1, -9.2], "optB88-vdW": [-4.8, -4.9, -4.9], "spread": [6.4, 4.3]}, "notes_on_the_results": {"doubts": ["The search met a form of the layer that lies 0.64 eV below the one that it was given, and its energies count from that."]}}, "HfO₂": {"note": "These take the layer as given, though r²SCAN+rVV10 doesn't show it to stay at 350 °C.", "cell": "1.19 nm², with 173 atoms in the slab and its layer, 1×1 k-points and a cutoff of 540 eV", "not_searched": ["The clean face's reaction Hf(NMe₂)₄ → Hf(NMe₂)₃* + NMe₂* wasn't searched here."], "whole_molecule": {"held_by": "hydrogen bonding of its N to an inhibitor's H", "shortest_distances_Å": {"its N to an inhibitor's H": 1.84}, "height_of_its_Hf_above_the_undisturbed_layer's_highest_heavy_atom_Å": 1.4, "bader_charge_of_the_bound_molecule_e": 0.06, "binding_energy_eV": {"r²SCAN+rVV10": -0.99, "rev-vdW-DF2": -0.88, "optB88-vdW": -1.23, "HSE06-D3(BJ)": -0.98, "ωB97M-V": -1.05, "spread": "0.35 eV (35%)"}, "vibrations": "estimated", "desorption": {"log10_prefactor_per_second_at_250_C": 19.1, "log10_rate_constant_per_second": {"r²SCAN+rVV10": [8.7, 10.7, 12.0], "rev-vdW-DF2": [9.9, 11.7, 12.9], "optB88-vdW": [5.7, 8.3, 10.0], "HSE06-D3(BJ)": [8.8, 10.8, 12.1], "ωB97M-V": [7.9, 10.1, 11.5], "spread": [4.2, 3.4, 2.9]}}}, "fastest_reaction_by_r²SCAN+rVV10_at_250_C": {"equation": "[C₄H₁₀O₃Si]H* + Hf(NMe₂)₄ → [C₄H₁₀O₃Si]Hf(NMe₂)₃* + HNMe₂, where the inhibitor's group is in square brackets", "sort": "an attack at the inhibitor's own O–H", "lengths_at_its_top_Å": {"O–H, parting": 1.04, "H–N, forming": 1.63, "Hf–O, forming": 2.41}, "barrier_eV": {"r²SCAN+rVV10": 0.15, "rev-vdW-DF2": 0.23, "optB88-vdW": 0.15, "HSE06-D3(BJ)": 0.2, "ωB97M-V": 0.11, "spread": "0.12 eV (80%)"}, "reaction_energy_with_the_by_product_in_the_gas_eV": {"r²SCAN+rVV10": -1.25, "rev-vdW-DF2": -1.13, "optB88-vdW": -1.46, "HSE06-D3(BJ)": -1.31, "ωB97M-V": -1.37, "spread": "0.33 eV (26%)"}, "desorption_barrier_of_the_by_product_eV": {"r²SCAN+rVV10": 0.68, "rev-vdW-DF2": 0.52, "optB88-vdW": 0.67, "HSE06-D3(BJ)": 0.52, "ωB97M-V": 0.78, "spread": "0.26 eV (38%)"}, "vibrations": "calculated and estimated", "log10_prefactor_per_second_at_250_C": 10.4, "notes_on_the_results": {"doubts": ["The search met a form of the layer that lies 0.33 eV below the one that it was given, and its energies count from that."]}}, "log10_rate_of_the_fastest_reaction_per_site_per_second": {"r²SCAN+rVV10": [4.0, 2.9, 1.7], "rev-vdW-DF2": [2.5, 1.1, 0.1], "optB88-vdW": [4.1, 4.1, 3.6], "HSE06-D3(BJ)": [3.8, 2.3, 1.2], "ωB97M-V": [4.1, 3.7, 2.5], "spread": [1.6, 3.0, 3.5]}, "other_reactions": [{"equation": "O–H* + Hf(NMe₂)₄ → O–Hf(NMe₂)₃* + HNMe₂", "doubts": ["Some of these results are doubtful; see the notes after them."], "r²SCAN+rVV10": {"reaction_energy_with_the_by_product_in_the_gas_eV": 0.36}, "notes_on_the_results": {"doubts": ["The search met a form of the layer that lies 0.33 eV below the one that it was given, and its energies count from that.", "The search moved inhibitors by up to 2.0 Å across the face, and the energies include that. No barrier to those moves was calculated, so the layer may block more than this shows.", "Other bonds changed too, or an inhibitor was pushed up, and the energies include that."]}}], "notes_on_the_results": {"doubts": ["The search met a form of the layer that lies 0.33 eV below the one that it was given, and its energies count from that."]}}}, "comparison": {"about": "These are calculated steps on ideal slabs, and no forecast of whether or where a film grows, even where the methods agree. A rule that we built on such steps called 22 of 50 published cases of selective deposition rightly (44%), where always saying “no selectivity” gets 25. What follows comes from the same states as the rates above. The precursor's uptake is how often an empty site gains it for at least a second. Where the bound molecule stays that long, every collision is assumed to count, less any that a calculated saddle before that state turns back. Otherwise it's the collisions times the chance of its likeliest reaction that leaves its central atom there. It has a range where a product can fall back or carry that atom off, or where the whole molecule, if it ignored its neighbours, would fill most sites but leaves within a second, as the further step that uses that state up takes a second or no time. Where r²SCAN+rVV10 has a by-product leave within that second, its calculated exit is the further step, and gives no range. By our own criterion the inhibitor stays where a lone molecule takes the layer's form within 100 s at 100 Pa, and then can't return to the gas within a second. A form that loses an H to a metal, or an acidic one to a bare metallic nitride's N or a metal's adsorbed O (whose hop to the metal is assumed), stays instead unless it's over 0.2 eV uphill in free energy, with that H adsorbed or gone as H₂ at 0.1 Pa, and always where we lack the H's energy. The layer is then taken to be complete, unless heat removes one of its molecules, or takes one over the top of a scission on a metal (other than a β hydrogen's), within a second, which may only thin it, and the precursor then has no rate. Nor has it where a form that wouldn't last crosses such a top, or loses one of two fragments other than H, sooner than it returns to the gas. Otherwise, where no form stays the surface is taken to be clean, though a few molecules may still break there, and where only another form does, whose layer wasn't calculated, the precursor has no rate. A layer is full by our own cut-off on what a further molecule gains, and a missing molecule's site is as it was before the inhibitor came. Further bonds, cross-links and reactions of a molecule's leftover ligands are left out, and only a few sorts of loss were searched. A form that has given off a by-product is assumed not to return, though on a hydroxylated oxide it might, by taking a neighbouring OH's proton.", "the_inhibitor's_fate": {"Ru(0001)": {"r²SCAN+rVV10": ["stays", "stays", "stays"], "rev-vdW-DF2": ["stays", "stays", "stays but may not fill its layer"], "optB88-vdW": ["stays", "stays", "stays"]}, "HfO₂": {"r²SCAN+rVV10": ["stays", "stays", "thins or decomposes"], "rev-vdW-DF2": ["stays", "thins or decomposes", "thins or decomposes"], "optB88-vdW": ["stays", "stays", "thins or decomposes"], "HSE06-D3(BJ)": ["stays", "stays", "thins or decomposes"], "ωB97M-V": ["stays", "stays", "thins or decomposes"]}}, "log10_of_the_precursor's_uptake_on_Ru(0001)_over_that_on_HfO₂": {"without the inhibitor": {"r²SCAN+rVV10": [0.0, 0.0, 0.0], "rev-vdW-DF2": [0.0, 0.0, 0.2], "optB88-vdW": [0.0, 0.0, 0.0], "spread": [0.0, 0.0, 0.2]}}, "at_250_C": {"without the inhibitor": "By r²SCAN+rVV10, on Ru(0001) the precursor binds by 4.0 eV and stays, and is assumed to be taken up at every collision, which is an upper limit, as any barrier on its way in is left out. On HfO₂ the precursor is taken up by reacting (O–H* + Hf(NMe₂)₄ → O–Hf(NMe₂)₃* + HNMe₂), at about 10^4 s⁻¹. Its calculated uptake is within tenfold on the two by all 3 methods. It's over 1 s⁻¹ on both by all 3 methods."}}, "run_times": {"about": "Measured hours of all the calculations that this pair draws on, most of which other records share. A card is a GPU.", "programs": ["dft", "dft", "PET-MAD-S 1.6.0", "dft-python", "simple-dftd3 1.7"], "r²SCAN+rVV10": {"core_hours": 3590.9}, "rev-vdW-DF2": {"core_hours": 463.93}, "optB88-vdW": {"core_hours": 344.01}, "HSE06-D3(BJ)": {"core_hours": 237.53, "card_hours": 0.1}, "ωB97M-V": {"core_hours": 1011.5, "card_hours": 0.22}, "searches, and other runs": {"core_hours": 1643.33, "card_hours": 0.49}}}